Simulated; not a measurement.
{"material": "Ruddlesden–Popper Ca₄Ti₃O₁₀, as a (001) film at +2% biaxial strain", "wanted": "its permittivity, soft modes and gap, as a capacitor's dielectric", "series": ["Ruddlesden–Popper A₄Ti₃O₁₀, as a (001) film at +2% biaxial strain: A changes", "Ruddlesden–Popper Caₙ₊₁TiₙO₃ₙ₊₁, as a (001) film at +2% biaxial strain: n changes", "Ruddlesden–Popper Ca₄Ti₃O₁₀, as a (001) film under biaxial strain: the strain changes", "Ruddlesden–Popper Ca₄M₃O₁₀, as a (001) film at +2% biaxial strain: M changes"], "method": "Plane-wave PAW DFT in VASP 6.6.1 (a patched build, r10), at 0 K and without spin, in a neutral periodic cell, Ca₈Ti₆O₂₀. It has a cutoff of 600 eV, mostly the GW potentials, a correction for Pulay stress, and 16 k-points, moved a quarter of a step off Γ. The learned potential PET-MAD searched for distortions from 33 shaken starts, and PBEsol relaxed its lowest 3 minima and went on from the lowest. Each functional relaxed the atoms and the lattice itself, and went on downhill wherever a vibration at Γ was unstable, alone or with a strain, whose stiffness was taken from the learned potential. So only distortions with this cell's period were tried. PBEsol then relaxed the cell again from forms in which some or all of its oppositely polarised chains of octahedra were made parallel. None ended in another form of this phase that was clearly lower. The film is a bulk cell with no surfaces, which can stretch and shear out of its plane. Its strain is counted from the stress-free cell's lattice in the same functional, made tetragonal at its own volume, and is positive in tension. Force constants are by central differences: along all 99 directions in PBEsol, and along the soft and polar ones (19 in r²SCAN+rVV10 and 20 in the LDA) in the others, with PBEsol's between the rest. Optical permittivities and Born charges are by perturbation theory, which VASP doesn't have for meta-GGAs. So each permittivity that is labelled r²SCAN+rVV10 has that functional's structure and forces, but PBEsol's optical part and Born charges on that structure. For fields of 1 MV/cm, the atoms are relaxed at fixed strain under the field's forces on their zero-field Born charges, with the symmetry that the field leaves. Gaps are on a finer mesh through Γ. A hybrid's is for the r²SCAN+rVV10 structure, as PBEsol's gap there plus the hybrid's change from it on a coarse mesh. The dielectric-dependent hybrid is PBE0 with its share of exact exchange set to 1 over PBEsol's mean optical permittivity there.", "definitions": "Permittivities are relative and at fixed strain, for one domain with classical ions at 0 K, and have no part from moving walls, hopping defects or carriers. a, b and c are the conventional axes of the ideal Ruddlesden–Popper structure, as this cell deforms them. Where it shears them, values along a, b and c are along the three perpendicular directions that lie nearest to them. A mean is a third of the trace. A numerical range is for every force constant being 0.1 eV/Å² stiffer or softer, and a permittivity is given as over a value where a direction that carries a dipole is too flat to resolve. The permittivity between two fields is the change in electric displacement over the change in field, each applied to the relaxed cell. An axis's soft mode is the lowest transverse vibration that gives at least a tenth of the ions' permittivity along it, or else the one that gives most. Where several give about a tenth, a slight change in the forces can change which that is. Even with no strain, a film's plane can split equal vibrations, and so their share. A negative frequency is an imaginary one. A polar distortion is one that allows a polarisation which the ions on their ideal sites wouldn't, and may be only a dopant's off-centring. Shifts are from the nearest ideal sites, less the anions' mean shift. Their polarisation has no part from the electrons, and includes that of the atoms that move around a dopant or vacancy, which isn't ferroelectricity. Space groups hold within 0.012 Å, and coordinations are Hoppe's effective ones. A cell's framework is the bonds of the cations on Ti's sites, up to 1.3 times each one's mean length. The cell counts as its phase while it keeps most of the ideal framework's bonds, gains few others, and keeps roughly its shape, so it may be tilted, distorted, or rebuilt around a dopant.", "known_errors": ["Against measurements, where the first method is judged by marks that were set beforehand. In these checks alone, a cell with any polar distortion counts as having a 1/ε of 0, since none of the measured crystals is ferroelectric.", "1/ε of titanates and KTaO₃ at room temperature, in r²SCAN+rVV10, PBEsol and the LDA: 5 values are off by a mean 46%, 61% and 32%, or with signs −43%, −61% and −12% (mark 20%). That misses. Scored again afterwards, with each polar cell's own permittivity: 5 values are off by a mean 36%, 42% and 32%, or with signs −33%, −41% and −12%.", "1/ε of rutile, titanates and BaZrO₃ under 50 K, in r²SCAN+rVV10, PBEsol and the LDA: 6 values are off by a mean 32%, 49% and 31%, or with signs −27%, −49% and −2.7% (mark 20%). That misses.", "1/ε between undoped oxides or their axes, in r²SCAN+rVV10, PBEsol and the LDA: 20 changes are off by 23%, 24% and 26% of their mean size (mark 50%); the sign is right in 20, 20 and 20 of 20 (mark 80%). That passes. Scored again afterwards, with each polar cell's own permittivity: 20 changes are off by 24%, 26% and 26% of their mean size; the sign is right in 20, 19 and 20 of 20.", "Whether a crystal, alloy or strained film is ferroelectric when cold, in r²SCAN+rVV10, PBEsol and the LDA: it's right in 17, 15 and 17 of 19 (mark 80%). That passes.", "Anatase's soft mode under strain, with no measurement on strained rutile, in r²SCAN+rVV10, PBEsol and the LDA: 3 changes are off by 113%, 121% and 62% of their mean size (mark 50%); the sign is right in 3, 3 and 3 of 3 (mark 100%). That misses.", "SrTiO₃'s permittivity between ±1 MV/cm at room temperature, from a fit that is probably extrapolated, and which of two directions in rutile a field lowers more, in r²SCAN+rVV10, PBEsol and the LDA: 1 value is off by 39%, 54% and 17%, or with signs 39%, 54% and 17% (mark 30%); the sign is right in 1, 1 and 1 of 1 (mark 100%). That misses.", "Undoped oxides' soft modes at room temperature, in r²SCAN+rVV10, PBEsol and the LDA: 11 values are off by a mean 17%, 27% and 15%, or with signs −14%, −27% and −9% (mark 15%). That misses.", "Lattice constants from rutile to RuO₂, IrO₂ and SnO₂, in r²SCAN+rVV10, PBEsol and the LDA: 6 changes are off by 10%, 17% and 16% of their mean size (mark 20%); the sign is right in 6, 6 and 6 of 6 (mark 100%). That passes.", "Undoped oxides' lattice constants at room temperature, in r²SCAN+rVV10, PBEsol and the LDA: 12 values are off by a mean 0.2%, 0.3% and 1.2%, or with signs −0.2%, −0.3% and −1.2% (mark 0.5%). That passes.", "Undoped oxides' optical permittivity, which for the first method is PBEsol's on its structure, in r²SCAN+rVV10, PBEsol and the LDA: 7 values are off by a mean 15%, 16% and 15%, or with signs 15%, 16% and 15% (mark 10%). That misses.", "Undoped oxides' gaps, mostly optical ones, in HSE06, the dielectric-dependent hybrid, r²SCAN+rVV10, PBEsol and the LDA: 18 values are off by a mean 8%, 6%, 29%, 42% and 40%, or with signs −2.6%, 3.0%, −29%, −42% and −40% (mark 10%); 11 changes are off by 38%, 20%, 38%, 48% and 43% of their mean size (mark 50%); the sign is right in 10, 11, 10, 9 and 10 of 11 (mark 80%). That passes.", "A ferroelectric cell's permittivity is that of one frozen domain. So a dopant or strain that makes it more polar can lower it here, and yet raise it at room temperature, by bringing the Curie point nearer. No such permittivity has a check against measurements.", "A finer k-mesh moved a soft mode's force constant by up to 0.1 eV/Å² in rutile, anatase and SrTiO₃, which is about 3% of a permittivity of 100, and 30% of one of 1,000. Equivalent axes can differ by as much. Four cases were repeated whole on finer meshes, which moved their gaps by under 1%.", "In the first 63 repeats in Quantum ESPRESSO, with other potentials, PBEsol's 1/ε differed by a median 3%. Soft crystals differed more: KTaO₃'s permittivity was about 330 here and 2,500 there, and BaO's 109 and 75.", "The learned potential slightly favours polar forms. Of the first 135 cells that were searched again from another seed, two ended lower, by 1 and 4 meV per formula unit. "], "doubts": ["Some of these results are doubtful; see the notes after them."], "static_permittivity_normal_to_the_film": {"r²SCAN+rVV10": 29.3, "PBEsol": 30.8, "LDA": 28.7}, "static_permittivity_along_a_b_c": {"r²SCAN+rVV10": [80.8, 80.8, 29.3], "PBEsol": [76.8, 76.8, 30.8], "LDA": [93.1, 93.1, 28.7]}, "mean_static_permittivity": {"r²SCAN+rVV10": 63.7, "PBEsol": 61.5, "LDA": 71.6}, "principal_static_permittivities": {"r²SCAN+rVV10": [28.5, 80.1, 82.4], "PBEsol": [29.2, 74.8, 80.3], "LDA": [27.5, 89.8, 97.5]}, "optical_permittivity_along_a_b_c": {"PBEsol on the r²SCAN+rVV10 structure": [5.42, 5.42, 5.37], "PBEsol": [5.37, 5.37, 5.34], "LDA": [5.49, 5.49, 5.42]}, "normal to the film": {"static_permittivity's_numerical_range": {"r²SCAN+rVV10": [28.7, 30.0], "PBEsol": [30.0, 31.9], "LDA": [28.0, 29.5]}, "permittivity_between_fields_of_±1_MV_per_cm": {"r²SCAN+rVV10": 29.3, "PBEsol": 30.9, "LDA": 28.7}, "polarisation_gained_in_each_field_uC_per_cm2": {"r²SCAN+rVV10": [2.5, 2.52], "PBEsol": [2.62, 2.67], "LDA": [2.44, 2.47]}, "energy_stored_in_each_field_J_per_cm3": {"r²SCAN+rVV10": [1.25, 1.26], "PBEsol": [1.31, 1.34], "LDA": [1.22, 1.24]}}, "soft_mode_along_a_b_c_per_cm": {"r²SCAN+rVV10": [131, 131, 346], "PBEsol": [63, 63, 200], "LDA": [64, 64, 353]}, "its_share_of_the_ions'_permittivity": {"r²SCAN+rVV10": [0.16, 0.16, 0.23], "PBEsol": [0.16, 0.16, 0.16], "LDA": [0.17, 0.17, 0.22]}, "the_cell's_lowest_and_highest_optical_vibration_per_cm": {"PBEsol": [63, 782]}, "gap_eV": {"r²SCAN+rVV10": 2.9, "PBEsol": 2.59, "LDA": 2.5, "HSE06": 4.1, "dielectric-dependent hybrid": 4.22}, "dielectric-dependent_hybrid's_share_of_exact_exchange": 0.185, "space_group": {"r²SCAN+rVV10": "Pc, with a polar distortion", "PBEsol": "Pc, with a polar distortion", "LDA": "Pc, with a polar distortion"}, "a_b_c_A": {"r²SCAN+rVV10": [3.896, 3.896, 26.522], "PBEsol": [3.897, 3.897, 26.428], "LDA": [3.857, 3.857, 26.142]}, "angles_deg": {"r²SCAN+rVV10": [89.9, 89.9, 90.0], "PBEsol": [89.9, 89.9, 90.0], "LDA": [89.9, 89.9, 90.0]}, "volume_per_formula_unit_A3": {"r²SCAN+rVV10": 201.26, "PBEsol": 200.63, "LDA": 194.45}, "mean_polar_shift_of_Ti_along_a_b_c_A": {"r²SCAN+rVV10": [-0.036, -0.036, 0.004], "PBEsol": [-0.044, -0.044, 0.005], "LDA": [-0.044, -0.044, 0.005]}, "polarisation_of_the_ions'_shifts_by_formal_charges_uC_per_cm2": {"r²SCAN+rVV10": 11.2, "PBEsol": 13.3, "LDA": 13.9}, "mean_angle_at_the_anions_that_join_octahedra_deg": {"r²SCAN+rVV10": 156.4, "PBEsol": 155.7, "LDA": 155.5}, "as_a_film": {"normal_along_a_b_c": [0.0, 0.0, 1.0], "mean_stress_in_the_plane_GPa": {"r²SCAN+rVV10": 4.1, "PBEsol": 3.9, "LDA": 4.6}}, "what_explains_them_in_r²SCAN+rVV10": {"by_element": {"Ca": {"mean_bond_A": 2.446, "shortest_bond_A": 2.262, "coordination": 6.9, "largest_shift_A": 0.29, "mean_PBEsol_born_charge_along_a_b_c_e": [2.42, 2.42, 2.56]}, "Ti": {"mean_bond_A": 1.951, "shortest_bond_A": 1.879, "coordination": 5.7, "largest_shift_A": 0.2, "mean_PBEsol_born_charge_along_a_b_c_e": [6.21, 6.21, 5.99]}, "O": {"largest_shift_A": 0.48, "mean_PBEsol_born_charge_along_a_b_c_e": [-2.83, -2.83, -2.82]}}, "framework's_bonds": {"ideal": 36, "lost": 0, "new": 0}, "valence_edge": {"over_the_mean_potential_at_the_oxygen_cores_eV": 121.85, "elements'_shares": {"O": 0.96}}, "conduction_edge": {"over_the_mean_potential_at_the_oxygen_cores_eV": 124.75, "elements'_shares": {"Ti": 0.91, "O": 0.06}}}, "changes": {"from": "Ruddlesden–Popper Ca₄Ti₃O₁₀, as a (001) film at 0% biaxial strain", "1000 over the static permittivity normal to the film": {"r²SCAN+rVV10": 4.7, "PBEsol": 4.0, "LDA": 3.3, "methods_agree_on_the_sign": "yes"}, "1000 over the mean static permittivity": {"r²SCAN+rVV10": 7.9, "PBEsol": 10.8, "LDA": 2.3, "methods_agree_on_the_sign": "yes"}, "the permittivity between fields of ±1 MV/cm normal to the film": {"r²SCAN+rVV10": -4.7, "PBEsol": -4.3, "LDA": -2.9, "methods_agree_on_the_sign": "yes"}, "the gap, in eV": {"r²SCAN+rVV10": 0.06, "PBEsol": 0.13, "LDA": 0.07, "HSE06": 0.1, "dielectric-dependent hybrid": 0.17, "methods_agree_on_the_sign": "yes"}}, "second_code": {"method": "PBEsol in Quantum ESPRESSO 7.5, with PseudoDojo's norm-conserving potentials at 100 Ry, on VASP's PBEsol structure and k-points. It has its own optical permittivity, Born charges and forces, with the ions free only along VASP's responses to fields. A negative inverse means that this structure is unstable there.", "1000_over_each_principal_static_permittivity": {"VASP": [12.5, 13.4, 34.2], "Quantum ESPRESSO": [12.6, 13.8, 34.5]}, "mean_optical_permittivity": {"VASP": 5.36, "Quantum ESPRESSO": 5.31}, "its_pressure_less_VASP's_GPa": -0.3}, "r²SCAN+rVV10_structure": {"cell_A": [[3.896, 3.896, 0.0], [3.896, -3.896, 0.0], [-1.972, -1.972, -13.261]], "fractional_positions": {"Ca": "0.1602 0.4884 0.4089; 0.0622 0.5030 0.1394; 0.6602 0.0116 0.4089; 0.2533 0.9888 0.5908; 0.5622 0.9970 0.1394; 0.4763 0.9943 0.8612; 0.7533 0.5112 0.5908; 0.9763 0.5057 0.8612", "Ti": "0.3449 0.5009 0.7139; 0.1207 0.0022 0.2857; 0.8449 0.9991 0.7139; 0.0237 0.0045 0.9996; 0.6207 0.4978 0.2857; 0.5237 0.4955 0.9996", "O": "0.0662 0.2864 0.6944; 0.1607 0.7825 0.7391; 0.3120 0.5718 0.5740; 0.4129 0.4221 0.8585; 0.4144 0.2229 0.2626; 0.5662 0.2136 0.6944; 0.2383 0.0705 0.4260; 0.8120 0.9282 0.5740; 0.0788 0.9265 0.1416; 0.9129 0.0779 0.8585; 0.2265 0.2838 0.0216; 0.3713 0.7153 0.3044; 0.6607 0.7175 0.7391; 0.2776 0.7899 0.9781; 0.8713 0.7847 0.3044; 0.9144 0.2771 0.2626; 0.7383 0.4295 0.4260; 0.5788 0.5735 0.1416; 0.7776 0.7101 0.9781; 0.7265 0.2162 0.0216"}}, "notes_on_the_results": {"doubts": ["In r²SCAN+rVV10, PBEsol and the LDA the cell is polar, so its permittivity may be a frozen ferroelectric's, and far from that at room temperature."]}, "run_times": ["a search with the learned potential PET-MAD, 2 runs (34 atoms): 127 to 172 s each on 16 vCPUs (AMD EPYC, Intel Xeon).", "PBEsol permittivity and Born charges by perturbation theory in Quantum ESPRESSO (34 atoms): 3,762 s on 32 vCPUs (Intel Xeon).", "PBEsol forces on displaced atoms in Quantum ESPRESSO, 3 runs (34 atoms): 634 to 893 s each on 32 vCPUs (AMD EPYC, Intel Xeon)."]}